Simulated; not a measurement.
{"formula": "CdZnTe2", "space_group": "R3m", "property": "point defect", "of": {"defect": "Te on Zn's site"}, "method": {"name": "DD-RSH-CAM supercell at one k-point, with the atoms held where r²SCAN+rVV10 left them after a search in PBEsol, and corrected for its size", "program": "VASP 6.6.1, with our DFT code for the band gap and the permittivities, and pydefect 0.10.1 for the correction", "known_error": "This sort of defect wasn't checked systematically, but donors' levels deeper than 0.1 eV were 0.4 eV from measured ones on average, and anion vacancies' 0.2 eV."}, "notes": ["Charges from +4 to −2 were calculated, in a supercell of 48 atoms whose images lie 11.8 Å apart. There, at one mean-value k-point, away from Γ, VASP relaxed 29 defect structures with PBEsol, and then, with r²SCAN+rVV10, the best at each charge that the defect held. A relaxation stops, often at its first step in the second functional, once it is predicted to gain under 4 meV more in the first or 8 meV in the second, and that gain is counted. One that runs out of steps may have up to 50 meV left. The size correction (after Kumagai and Oba) uses a static permittivity of 10.5 to 10.7 by axis.", "Only the nearest neighbours are listed, so longer bonds may be left out.", "The remaining notes are on the crystal's structure and ground state.", "The gap in r²SCAN+rVV10 is typically 20 to 30% too narrow, by our tests.", "With spin–orbit coupling a gap in r²SCAN+rVV10 is usually too narrow, so it needn't be nearer the real one than the gap without."], "caution": "Some of these results are doubtful; see the notes after them.", "structure": {"cell": {"a": 4.446, "c": 21.933}, "sites": [["Cd", "3a", 0, 0, 0], ["Zn", "3a", 0, 0, 0.4977], ["Te", "3a", 0, 0, 0.128], ["Te", "3a", 0, 0, 0.6176]], "relaxed_in": "r²SCAN+rVV10", "starting_structure": "a calculated one from the Alexandria database"}, "values": {"host_band_gap_eV": 2.11, "stable_charges": [2, 1, 0, -2], "further_charges_may_be_stable": true, "transition_levels": [{"charges": "+2/+1", "above_valence_band_eV": 0.13, "below_conduction_band_eV": 1.98}, {"charges": "+1/0", "above_valence_band_eV": 0.5, "below_conduction_band_eV": 1.62}, {"charges": "0/-2", "above_valence_band_eV": 1.43, "below_conduction_band_eV": 0.69}]}, "ground_state": {"method": "r²SCAN+rVV10", "program": "our DFT code", "energy_above_hull_meV_per_atom": 21, "magnetic_order": "none"}, "notes_on_the_results": {"notes": ["VASP then ran DD-RSH-CAM on five of the defect's structures and on the perfect cell, with the atoms held. Those are the states that were stable in r²SCAN or might become so, and the hybrid hasn't tested any other charge. The valence-band top is the perfect cell's highest level, moved by r²SCAN's step from its k-point to the true top, and the gap of 2.1 eV is DD-RSH-CAM's by our DFT code. These values leave out spin–orbit coupling, which narrows the ground state's gap by 0.27 eV. DD-RSH-CAM's share of exact exchange falls from 100% at short range to 13% at long range, which is the inverse of the crystal's electronic permittivity, and is half way between at 0.4 Å.", "As the Fermi level rises through the gap, the defect's charge goes from +2 to +1, then 0, then −2. (+2/+1) lies 0.13 eV above the valence-band top and 1.98 eV below the conduction-band bottom. (+1/0) lies 0.50 eV above the valence-band top and 1.62 eV below the conduction-band bottom. (0/−2) lies 1.43 eV above the valence-band top and 0.69 eV below the conduction-band bottom. It takes more than one electron at once, but there the charge −1 lies 0.01 eV higher, so near that a negative U isn't shown.", "Counting from the valence-band top, the study from r²SCAN+rVV10's energies, in HSE06's gap of 1.7 eV, has (+1/0) at 0.36 eV; (0/−1) at 1.16 eV; (−1/−2) at 1.19 eV. That puts (+1/0) 1.33 eV, (0/−1) 0.53 eV and (−1/−2) 0.50 eV below HSE06's conduction-band bottom.", "At a charge of +2, it has 4 Te at 2.86 to 3.04 Å, where Zn had 4 Te at 2.63 to 2.69 Å. At a charge of +1, with one unpaired electron and 88% of the atoms' spin on two Te, it has 4 Te at 2.86 to 3.42 Å, where Zn had 4 Te at 2.63 to 2.69 Å, and lies 0.7 Å off the site. At a charge of 0, it has 3 Te at 2.86 to 2.96 Å, where Zn had 4 Te at 2.63 to 2.69 Å (of which 1 Te is now 3.71 Å away), and lies 1.0 Å off the site. At a charge of −2, it has 1 Zn at 2.69 Å, 2 Te at 2.81 to 3.27 Å and 1 Cd at 2.93 Å, where Zn had 4 Te at 2.63 to 2.69 Å (of which 2 Te are now 3.76 to 4.00 Å away), and lies 1.9 Å off the site, and one Te atom has moved 1.5 Å away from the defect's site, and two Te have formed a bond of 3.31 Å.", "That near the valence-band top, and at so high a charge, (+2/+1) may not lie in the gap at all, given the error of the correction for the cell's size.", "The remaining notes are on the crystal's structure and ground state.", "Another structure of this formula, one from the Materials Project in space group I-42d, lies 18 meV per atom below the crystal."]}, "run_times": {"this_property": ["Our DFT code, r²SCAN DFPT permittivity and Born charges with their ground state (4 atoms, 196 k-points, 784-point k-mesh for the density and further k-points of its own for the field's response): 57 s on 4 vCPUs (AMD EPYC).", "Our DFT code, RPA@r²SCAN dielectric matrix at one q-point with its ground state (4 atoms, 4 k-points, 1,124 empty bands, 150 eV screening cutoff): 8 s on 16 vCPUs (AMD EPYC).", "Our DFT code, DD-RSH-CAM single point (4 atoms, 108 k-points): 24 s on 16 vCPUs (AMD EPYC).", "Our DFT code, r²SCAN single point, 2 runs (4 atoms): 6 s (108 k-points) and 7 s (338 k-points) on 4 vCPUs (AMD EPYC).", "Our DFT code, r²SCAN single point with band energies, 3 runs (4 atoms): from 4 s (108 k-points, bands at 3 k-points) to 15 s (196 k-points, bands at 4 k-points) on 4 vCPUs (AMD EPYC), summing to 27 s.", "Our DFT code, HSE06 single point (4 atoms, 108 k-points): 17 s on 16 vCPUs (AMD EPYC).", "Our DFT code, r²SCAN DFPT Γ-point phonons, permittivity and Born charges with their ground state (4 atoms, 196 k-points, 784-point k-mesh for the density and further k-points of its own for the field's response): 33 s on 16 vCPUs (AMD EPYC).", "pydefect, finite-size charge corrections, 31 runs: 2 to 4 s each on 4 vCPUs, summing to 94 s.", "Its runs, timed or not, include those on the perfect crystal, and the semilocal search for the defect's structures."]}}